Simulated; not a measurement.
{"series": "AlH(CH2CHCH2)*, on the clean faces of conductors", "what_changes": "the face", "about": "These values are gathered from the members' own records, and the series may have further members that aren't given here. A pair of members is compared in the methods that have both. The methods disagree on it if two put it in opposite orders, each by more than any stated margin, and it's otherwise too close to tell if one is within that margin. Signs are counted likewise. A percentage is null where the mean size is within the margin. Agreement between methods doesn't show that they're right.", "quantities": [{"quantity": "the energy of Al(solid) + 3 CH4(g) → AlH(CH2CHCH2)* + 3 H2(g), in eV", "methods_and_checks": ["Plane-wave PAW DFT. rev-vdW-DF2 made the structures and vibrations, from starts that learned potentials proposed, and r²SCAN+rVV10, optB88-vdW and RPBE are single points on those structures. optB88-vdW is close kin to rev-vdW-DF2, so their agreement shows little, and RPBE has no dispersion, so it binds large fragments too weakly. A star marks what is adsorbed. Each fragment is alone in its cell on a clean face, where a film that grows is crowded and rough. Energies are electronic, with no zero-point energy unless they say so. Against 9 binding energies of H, O and small molecules on Ru, Rh and Ir, derived from measurements, the mean absolute error was 0.33 eV (29% of the mean size) in rev-vdW-DF2, 0.49 (43%) in r²SCAN+rVV10, 0.33 (29%) in optB88-vdW and 0.29 (25%) in RPBE. In rev-vdW-DF2, all of them were too strong. RPBE's error is mostly that of NH₃ and two alkanes, which it binds too weakly or not at all. In rev-vdW-DF2, 7 differences between them of over 0.2 eV (0.61 on average) were 25% off, and 100% had the right sign. So rev-vdW-DF2 missed our pass mark (0.2 eV and 25%, with differences under 50% off and 85% right in sign). Trends between faces are barely tested. No measured case had a halogen, a precursor or a large ligand, or was on Mo or a compound. In all 26 whole reactions that were checked against tabulated enthalpies (of metal halides, carbonyls and RuO₄), all four methods put the way from the gaseous precursor to the film too far uphill, by a mean 1.6 to 1.9 eV a molecule (47% to 57% of the mean size). Their spread doesn't show this error, and how it's shared among the steps is unknown."], "members": [{"member": "CoAl(110)", "rev-vdW-DF2": 1.02, "r²SCAN+rVV10": 0.96, "optB88-vdW": 1.12, "RPBE": 2.42}, {"member": "IrAl(110)", "rev-vdW-DF2": 0.77, "r²SCAN+rVV10": 0.73, "optB88-vdW": 0.81, "RPBE": 2.07}, {"member": "NiAl(100)", "note": "In DFT 1 of its 5 starts didn't stay whole, and the lowest of those became AlH* + CH2CHCH2*, so this minimum may be a high and short-lived one, whose energy is no guide to how strongly the face binds it.", "rev-vdW-DF2": 1.28, "r²SCAN+rVV10": 1.54, "optB88-vdW": 1.08, "RPBE": 2.48}, {"member": "NiAl(110)", "rev-vdW-DF2": 2.13, "r²SCAN+rVV10": 2.26, "optB88-vdW": 2.02, "RPBE": 3.02}, {"member": "Ni₂Al₃(10-11)", "rev-vdW-DF2": 1.63, "r²SCAN+rVV10": 1.88, "optB88-vdW": 1.45, "RPBE": 2.59}, {"member": "RhAl(110)", "rev-vdW-DF2": 1.22, "r²SCAN+rVV10": 1.33, "optB88-vdW": 1.13, "RPBE": 2.16}], "agreement": {"margin": 0.05, "all methods but RPBE": {"on_each_member's_sign": {"agree": 6, "disagree": 0}, "on_each_pair's_order": {"agree": 12, "disagree": 0, "too_close_to_tell": 3}}, "all methods": {"on_each_member's_sign": {"agree": 6, "disagree": 0}, "on_each_pair's_order": {"agree": 12, "disagree": 1, "too_close_to_tell": 2}}, "r²SCAN+rVV10 against rev-vdW-DF2": {"on_each_member's_sign": {"agree": 6, "disagree": 0}, "on_each_pair's_order": {"agree": 15, "disagree": 0}, "mean_difference": 0.108, "mean_absolute_difference_as_percent_of_the_mean_size": 10.6, "mean_absolute_difference_in_changes_between_members_as_percent_of_their_mean_size": 28.7}, "optB88-vdW against rev-vdW-DF2": {"on_each_member's_sign": {"agree": 6, "disagree": 0}, "on_each_pair's_order": {"agree": 12, "disagree": 0, "too_close_to_tell": 3}, "mean_difference": -0.0733, "mean_absolute_difference_as_percent_of_the_mean_size": 8.9, "mean_absolute_difference_in_changes_between_members_as_percent_of_their_mean_size": 25.1}, "RPBE against rev-vdW-DF2": {"on_each_member's_sign": {"agree": 6, "disagree": 0}, "on_each_pair's_order": {"agree": 14, "disagree": 1}, "mean_difference": 1.11, "mean_absolute_difference_as_percent_of_the_mean_size": 83.1, "mean_absolute_difference_in_changes_between_members_as_percent_of_their_mean_size": 44.5}}}]}